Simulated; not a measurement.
{"formula": "La2YZrO", "space_group": "P4/mmm", "property": "relaxed structure and formation energy", "method": {"name": "r²SCAN+rVV10", "program": "dft"}, "notes": ["A learned potential took the relaxation's first steps, and DFT finished it. No distortion of lower symmetry was looked for, except any that an order of spins or orbitals brings, so the crystal may be unstable against one.", "The hull is built from a list of measured and predicted phases of these elements, in the same method. Most of those were relaxed by a learned potential and then loosely by DFT, which in a few left the potential's cell as it was.", "In our tests the cohesive energies of 22 transition metals missed by 0.4 eV per atom on average, and a compound carries its elements' errors in proportion.", "The states at the Fermi level are averaged over about 0.1 eV.", "Our list of phases has no other structure of this formula, so none was compared."], "caution": "Some of these results are doubtful; see the notes after them.", "values": {"formation_energy_eV_per_atom": -1.208, "energy_above_hull_meV_per_atom": 100, "cohesive_energy_eV_per_atom": 5.53, "band_gap_eV": 0.0, "states_at_fermi_level_per_eV_per_atom": 0.64, "unenhanced_sommerfeld_coefficient_mJ_per_K2_per_mol_of_atoms": 1.51, "density_g_per_cm3": 6.3, "volume_Å3_per_atom": 24.99, "magnetic_order": "antiferromagnetic", "kind_of_order_is_decided_in_this_method": true, "net_moment_μB_per_formula_unit": 0.0, "dimensions_of_bonding": 3, "is_polar": false, "nearest_neighbours_Å": {"Y–O": 2.29, "La–O": 2.61, "La–Zr": 3.47}, "neighbours": {"La": "2 O at 2.61 Å (180° apart), 4 Y at 3.47 Å, 4 Zr at 3.47 Å and 4 La at 3.69 Å", "Y": "2 O at 2.29 Å (180° apart), 8 La at 3.47 Å and 4 Zr at 3.69 Å", "Zr": "8 La at 3.47 Å and 4 Y at 3.69 Å [cuboctahedron]", "O": "2 Y at 2.29 Å (180° apart) and 4 La at 2.61 Å [OY₂La₄ octahedron]"}, "lowest_mixture_of_other_formulas": [{"formula": "La", "share_of_atoms": 0.4}, {"formula": "Y2O3", "space_group": "Ia-3", "share_of_atoms": 0.333, "formation_energy_eV_per_atom": -3.922, "structure_is_from": "the Materials Project"}, {"formula": "Zr", "share_of_atoms": 0.2}, {"formula": "Y", "share_of_atoms": 0.067}], "energy_above_that_mixture_meV_per_atom": 100}, "structure": {"cell": {"a": 5.223, "c": 4.579}, "sites": [["La", "2e", 0, 0.5, 0.5], ["Y", "1a", 0, 0, 0], ["Zr", "1c", 0.5, 0.5, 0], ["O", "1b", 0, 0, 0.5]], "relaxed_in": "r²SCAN+rVV10", "before_relaxation": {"source": "a calculated one from the Alexandria database", "space_group": "P4/mmm", "cell": {"a": 5.179, "c": 4.683}, "sites": [["La", "2e", 0, 0.5, 0.5], ["Y", "1a", 0, 0, 0], ["Zr", "1c", 0.5, 0.5, 0], ["O", "1b", 0, 0, 0.5]]}}, "notes_on_the_results": {"notes": ["The formation energy is relative to double hcp La, hcp Y (ferromagnetic in r²SCAN+rVV10, unlike the real metal; the moments lower that metal by about 40 meV per Y atom), ω-Zr (lower in r²SCAN+rVV10 than its usual form) and O₂ molecules.", "Only some starts reach its moments, and DFT often gives such a metal moments that the real one lacks, so this one's may not be real."], "on_the_method": {"known_error": "On compounds with a large volume per atom in our tests, it missed measured formation enthalpies by 0.06 eV per atom and volumes by 1.7% on average. Its competing phases and elements may have used any of our builds. Put on one zero, their energies agreed within 0.13 meV per atom in nine of ten, but about one magnetic run in fifty ended in another state."}}, "run_times": {"relaxation_and_ground_state": ["The learned potential PET-MAD, first guess at the structure, which DFT may not use (5 atoms): 15 s on 4 vCPUs (AMD EPYC).", "r²SCAN+rVV10 single point, 19 runs: from 8 s (5 atoms, 72 k-points, spin-polarised) to 96 s (10 atoms, 128 k-points, spin-polarised, light settings) on 4 vCPUs, summing to 11 min.", "r²SCAN+rVV10 single point (10 atoms, 350 k-points, spin-polarised): 12 s on 16 vCPUs (AMD EPYC).", "r²SCAN+rVV10 relaxation, 5 runs (5 steps): from 12 s to 16 s (both of those: 5 atoms, 288 k-points, spin-polarised) on 16 vCPUs, summing to 69 s.", "r²SCAN+rVV10 single point with band energies (10 atoms, 350 k-points, bands at 118 k-points, spin-polarised): 51 s on 16 vCPUs (Intel Xeon).", "Together these used 79 vCPU-minutes."]}}